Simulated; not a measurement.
{"formula": "Mg3Fe2Si3O12", "space_group": "Ia-3d", "property": "orbital make-up of the electronic states", "method": {"name": "r²SCAN+U (U = 2.5 eV on Fe), with Löwdin's projections of the states", "program": "our DFT code", "known_error": "In our tests on eleven compounds of Cr to Ni, VASP's U, which acts on other orbitals than our DFT code's, gave the d states 1 to 9 points more of the valence edge, in one made the lowest empty state another band's, and moved the d states' centre up by up to 0.4 eV and the anion's p down by up to 0.6 in the five where those were compared, while another choice of orbitals often changes a share by 10 to 60% of itself."}, "notes": ["Our DFT code projects the states on free atoms' orbitals, made orthogonal by Löwdin's method, and our own script averages over energy, so counts and shares are approximate.", "A shell's centre is the mean energy of the middle 80% of its filled states, over all its element's atoms, and its marks are the means around their 10% and 90% points. Its count includes its share of the bonds, so a formally empty shell has one too.", "What a shell has below the lowest energy that is counted, as in the 2s bands of N, O and F, is left out, so its count can be short.", "Energies are from the valence-band top, and states are counted down to −12 eV. A shell may have gaps between its marks, so its centre is a mean and needn't be a level. Weight in a distant band can pull a mark far out, and the centre too.", "The U lowers the filled states of the shell that it acts on and raises the empty ones, so these figures depend on its size.", "The shares of the highest filled and the lowest empty state are means over any states that are degenerate with them. Those within 0.3 eV can differ, since a flatter band nearby can outweigh that state.", "The rest of the states lies in shells that aren't named, such as most elements' outer s, or in no orbital, as between the atoms. Most metals' empty p shells aren't projected on, so their neighbours' counts and shares take in part of that weight.", "The remaining notes are on the crystal's structure and ground state.", "In our tests on oxides, the gap in r²SCAN with a U missed measured ones by 0.5 eV on average, and was about as often too wide as too narrow.", "r²SCAN+U can choose the wrong magnetic order, or give one to a crystal that really has none."], "structure": {"cell": {"a": 11.67}, "sites": [["Mg", "24c", 0.125, 0, 0.25], ["Fe", "16a", 0, 0, 0], ["Si", "24d", 0.375, 0, 0.25], ["O", "96h", 0.0343, 0.0551, 0.6581]], "relaxed_in": "r²SCAN+U (U = 2.5 eV on Fe)", "starting_structure": "a calculated one from the Materials Project"}, "values": {"filled_shells": {"Fe 3d": {"electrons_per_atom": 5.6, "centre_eV": -5.56, "lower_mark_eV": -7.3, "upper_mark_eV": -1.7}, "Si 3p": {"electrons_per_atom": 0.9, "centre_eV": -4.49, "lower_mark_eV": -6.3, "upper_mark_eV": -2.2}, "O 2p": {"electrons_per_atom": 5.2, "centre_eV": -2.93, "lower_mark_eV": -6.0, "upper_mark_eV": -0.7}}, "shares_within_0.3_eV_of_the_valence_band_top_percent": {"O 2p": 81, "Fe 3d": 15, "Si 3p": 1, "the rest": 3}, "shares_within_0.3_eV_of_the_conduction_band_bottom_percent": {"Fe 3d": 91, "O 2p": 7, "the rest": 1}, "shares_of_the_highest_filled_state_percent": {"O 2p": 82, "Fe 3d": 15, "Si 3p": 1, "the rest": 3}, "shares_of_the_lowest_empty_state_percent": {"Fe 3d": 93, "O 2p": 3, "the rest": 3}}, "ground_state": {"method": "r²SCAN+U", "program": "our DFT code", "energy_above_hull_meV_per_atom": 70, "magnetic_order": "antiferromagnetic"}, "run_times": {"this_property": ["Our DFT code, r²SCAN+U single point with density of states (80 atoms, 3×3×3 k-mesh, 7×7×7 k-mesh for the density of states, spin-polarised): 11 min on 16 vCPUs (Intel Xeon)."]}}